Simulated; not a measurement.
{"formula": "Sr2La6Cu3IrO16", "space_group": "C2/m", "property": "orbital make-up of the electronic states", "method": {"name": "r²SCAN+U (U = 3 eV on Cu), with Löwdin's projections of the states", "program": "our DFT code", "known_error": "In our tests on eleven compounds of Cr to Ni, VASP's U, which acts on other orbitals than our DFT code's, gave the d states 1 to 9 points more of the valence edge, in one made the lowest empty state another band's, and moved the d states' centre up by up to 0.4 eV and the anion's p down by up to 0.6 in the five where those were compared, while another choice of orbitals often changes a share by 10 to 60% of itself."}, "notes": ["Our DFT code projects the states on free atoms' orbitals, made orthogonal by Löwdin's method, and our own script averages over energy, so counts and shares are approximate.", "A shell's centre is the mean energy of the middle 80% of its filled states, over all its element's atoms, and its marks are the means around their 10% and 90% points. Its count includes its share of the bonds, so a formally empty shell has one too.", "What a shell has below the lowest energy that is counted, as in the 2s bands of N, O and F, is left out, so its count can be short.", "Energies are from the valence-band top, and states are counted down to −12 eV. A shell may have gaps between its marks, so its centre is a mean and needn't be a level. Weight in a distant band can pull a mark far out, and the centre too.", "The U lowers the filled states of the shell that it acts on and raises the empty ones, so these figures depend on its size.", "The shares of the highest filled and the lowest empty state are means over any states that are degenerate with them. Those within 0.3 eV can differ, since a flatter band nearby can outweigh that state.", "The rest of the states lies in shells that aren't named, such as most elements' outer s, or in no orbital, as between the atoms. Most metals' empty p shells aren't projected on, so their neighbours' counts and shares take in part of that weight.", "The empty d shell of Sr is projected on for the shares, and not for the counts.", "The d shells of Sr and La are wide enough to take in part of the neighbours' states, so their weight in the filled states can be too high.", "The f shell of La is empty in the free atom, so its count is mixed in from other states, and its weight in the filled states depends much on the projection.", "These states are calculated without spin–orbit coupling, which would split Ir 5d.", "The remaining notes are on the crystal's structure and ground state.", "The magnetic orders were compared without spin–orbit coupling, which is strong on Ir, and can change which is lowest.", "r²SCAN+U can choose the wrong magnetic order, or give one to a crystal that really has none.", "Where Cu is beyond divalent, the gap and the moments can be false: r²SCAN with a U gave both to LaCuO₃, whose films are paramagnetic metals (Wang et al., arXiv:2504.07369, 2025)."], "caution": "The crystal's structure or ground state is in some doubt; see the notes after the results.", "values": {"filled_shells": {"La 5d": {"electrons_per_atom": 1.2, "centre_eV": -3.35, "lower_mark_eV": -5.4, "upper_mark_eV": -2.0}, "La 4f": {"electrons_per_atom": 0.2, "centre_eV": -2.49, "lower_mark_eV": -4.5, "upper_mark_eV": -1.4}, "Cu 3d": {"electrons_per_atom": 9.2, "centre_eV": -4.13, "lower_mark_eV": -6.2, "upper_mark_eV": -1.7}, "Ir 5d": {"electrons_per_atom": 6.7, "centre_eV": -3.48, "lower_mark_eV": -6.8, "upper_mark_eV": -0.2}, "O 2p": {"electrons_per_atom": 4.9, "centre_eV": -3.11, "lower_mark_eV": -5.8, "upper_mark_eV": -1.5}}, "shares_within_0.3_eV_of_the_valence_band_top_percent": {"Ir 5d": 51, "O 2p": 38, "Cu 3d": 3, "La 5d": 2, "Sr 4d": 2, "La 4f": 1, "the rest": 2}, "shares_within_0.3_eV_of_the_conduction_band_bottom_percent": {"Ir 5d": 58, "O 2p": 33, "La 5d": 3, "Cu 3d": 2, "Sr 4d": 1, "La 4f": 1, "the rest": 3}, "shares_of_the_highest_filled_state_percent": {"Ir 5d": 51, "O 2p": 40, "Cu 3d": 2, "La 5d": 2, "La 4f": 1, "Sr 4d": 1, "the rest": 3}, "shares_of_the_lowest_empty_state_percent": {"Ir 5d": 60, "O 2p": 29, "La 5d": 3, "Sr 4d": 2, "Cu 3d": 2, "La 4f": 1, "the rest": 3}, "other_spins_edge_below_the_valence_band_top_eV": 0.24, "other_spins_edge_above_the_conduction_band_bottom_eV": 0.97, "top_and_bottom_have_opposite_spins": false}, "structure": {"cell": {"a": 17.071, "b": 5.377, "c": 10.974, "beta": 130.07}, "sites": [["Sr", "4i", 0.3635, 0, 0.378], ["La", "4i", 0.1394, 0, 0.3836], ["La", "4i", 0.1421, 0, 0.9095], ["La", "4i", 0.3562, 0, 0.852], ["Cu", "2a", 0, 0, 0], ["Cu", "4i", 0.5013, 0, 0.754], ["Ir", "2c", 0, 0, 0.5], ["O", "4i", 0.1589, 0, 0.6259], ["O", "4i", 0.1814, 0, 0.1728], ["O", "4i", 0.3091, 0, 0.0146], ["O", "4i", 0.3162, 0, 0.5709], ["O", "8j", 0.0054, 0.2526, 0.1285], ["O", "8j", 0.0218, 0.2489, 0.6509]], "relaxed_in": "r²SCAN+U (U = 3 eV on Cu)", "starting_structure": "a calculated one from the Materials Project"}, "ground_state": {"method": "r²SCAN+U", "program": "our DFT code", "energy_above_hull_meV_per_atom": 36, "magnetic_order": "ferrimagnetic", "kind_of_order_is_decided_in_this_method": false}, "notes_on_the_results": {"notes": ["The remaining notes are on the crystal's structure and ground state.", "The lowest calculated mixture of competing phases rests on the fitted energy of Cu, with which that metal's compounds are usually off by 0.1 eV for each of its atoms, and seldom by over 0.3. Alloys and other metal-rich compounds of Cu are left out in r²SCAN+U, and one of them might lower the mixture.", "The magnetic order is undecided, since the lowest states are too close to rank with confidence.", "The electrons with a U may settle in several states, and this is the lowest that a search found in this cell.", "The crystal has moments on Ir, which has no U, and in our tests on such compounds the gap in r²SCAN+U was typically a third of HSE06's."]}, "run_times": {"this_property": ["Our DFT code, r²SCAN+U single point with density of states, 2 runs (28 atoms, 6×6×6 k-mesh, 12×12×12 k-mesh for the density of states, spin-polarised): 8.8 to 9.7 min each on 16 vCPUs (AMD EPYC).", "Of these, the runs added for the analysis of the shells (methods run: r²SCAN+U) used 2.4 vCPU-hours.", "Of these, the runs added for the analysis of the band edges (methods run: r²SCAN+U) used 2.6 vCPU-hours.", "A calculation may also rest on runs that weren't added for it."]}}